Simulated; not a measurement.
{"step": "Ir(acac)(CO)* → Ir(acac)* + CO*", "abbreviations": {"acac": "acetylacetonate, C5H7O2"}, "face": "Ir(111)", "about": "Part of a network of reactions for the thermal atomic layer deposition of Ir on itself. The slab was cut from the crystal at rev-vdW-DF2's lattice (a = 3.859 Å), and is 11.1 Å thick, with its lowest 67% of atoms held. In rev-vdW-DF2's tests of this slab with Cl, CO and an adatom, a finer k-mesh than the energies' moved an energy of adsorption by up to 0.02 eV (1.0%), a wider cell (where the site was the same) by 0.05 eV (2.3%), and more held layers by 0.06 eV (2.9%), where the percentages are of those energies' mean size.", "method": "Plane-wave PAW DFT in our DFT code. rev-vdW-DF2 made the structures and vibrations, from starts that learned potentials proposed, and r²SCAN+rVV10, optB88-vdW and RPBE are single points on those structures. optB88-vdW is close kin to rev-vdW-DF2, so their agreement shows little, and RPBE has no dispersion, so it binds large fragments too weakly. A star marks what is adsorbed. Each fragment is alone in its cell on a clean face, where a film that grows is crowded and rough. Energies are electronic, with no zero-point energy unless they say so. The slab is Ir150, with its lowest 100 atoms held, in a cell of 1.61 nm² by 30 Å, with a dipole correction. Its k-mesh is 2×2 shifted for structures and 3×3 shifted for energies, which are extrapolated from a Gaussian smearing of 0.2 eV. Each energy had a search for lower electronic states. rev-vdW-DF2's also tested for a magnet, and the other methods have spin only where it found one. Wavenumbers are with the slab held still, so by the reduced mass the stretch of a bond to one of its atoms is too low, by up to about half where that atom is much the lighter. Reactants and products are each at their lowest found, and apart, from runs that aren't among those timed here. Atoms count as bonded within 1.22 times the sum of their covalent radii plus 0.1 Å, and hollows of different stacking aren't told apart.", "search": "The learned potential PET-MAD began 18 scans and 40 guesses with the bonds half made, and refined the lowest, which it also tried at 24 other places. Another learned potential climbed from 32 copies of the lowest tops. DFT tried 3 of the lowest paths, and a lower one may exist. Moves between sites and conformers are taken to be faster than the step. One calculator jumped between all these structures, which is the likely cause of any warning on its trajectory's energy.", "known_errors": ["Against 15 barriers of small molecules on Ru, Rh, Ir and NiAl, derived from measurements (three are those of functionals that match molecular beams, one of them RPBE), the mean absolute error was 0.41 eV (46% of the mean size) in rev-vdW-DF2, 0.50 (55%) in r²SCAN+rVV10, 0.35 (39%) in optB88-vdW and 0.16 (18%) in RPBE. On average rev-vdW-DF2 put the 7 from the gas 0.56 eV (77%) too low, the 5 splittings on the surface 0.29 eV (31%) too low and the 3 recombinations 0.28 eV (22%) too high. In rev-vdW-DF2, 29 differences between them of over 0.2 eV (0.87 on average) were 58% off, and 86% had the right sign. So rev-vdW-DF2 missed our pass mark (0.2 eV and 25%, with differences under 50% off and 85% right in sign). RPBE met it. Trends between faces are barely tested. No measured case had a halogen, a precursor or a large ligand, or was on Mo or a silicide.", "In all 26 whole reactions that were checked against tabulated enthalpies (of metal halides, carbonyls and RuO₄), all four methods put the way from the gaseous precursor to the film too far uphill, by a mean 1.6 to 1.9 eV a molecule (47% to 57% of the mean size). Their spread doesn't show this error, and how it's shared among the steps is unknown.", "A random 162 steps were searched again on PET-MAD alone, about three times as hard and from another seed. In rev-vdW-DF2 its top was over 0.1 eV lower (about 14% of a typical barrier) in 24, and that much higher in 11. Only 10 of the lower ones were converged saddles that lead to the products, and those were at most 0.5 eV lower.", "As a test of the program alone, VASP made r²SCAN+rVV10 single points on the same structures for 1099 steps of smaller fragments without spin. Its barriers differed from our DFT code's by a mean 0.004 eV (0.6% of their mean size), and by at most 0.03."], "outcome": "The top is a saddle that was converged on DFT's forces, with a negative curvature along its mode. DFT relaxations from its two sides gave the structures before and after it. Those could stop at 0.05 eV/Å, so either may be a shelf and no true minimum.", "top_above_the_reactants_eV": {"rev-vdW-DF2": 0.33, "r²SCAN+rVV10": 0.22, "optB88-vdW": 0.34, "RPBE": 0.83, "range": "0.61 eV, 142% of their mean size (0.12 eV without RPBE)"}, "reaction_energy_eV": {"rev-vdW-DF2": -0.04, "r²SCAN+rVV10": -0.18, "optB88-vdW": 0.06, "RPBE": 0.39, "range": "0.57 eV, 340% of their mean size (0.24 eV without RPBE)", "signs": "differ"}, "rates": {"about": "By transition-state theory, at kT/h over the highest in free energy of the top and the two sides, with no tunnelling, diffusion or count of equivalent paths. Where two fragments meet, a constant is per site, and is to be multiplied by both coverages. The adsorbate's atoms vibrate harmonically on a rigid slab, with imaginary modes and those under 50 cm⁻¹ raised to that, which understates the entropy of what is loosely bound.", "°C": [200, 300, 400], "forward": {"rev-vdW-DF2_zero_point_change_to_the_top_eV": -0.03, "rev-vdW-DF2_prefactor_over_the_top_at_300_°C_per_s": "7.0e+11", "log10_rate_constant_per_s": {"rev-vdW-DF2": [8.6, 9.2, 9.6], "r²SCAN+rVV10": [9.8, 10.1, 10.4], "optB88-vdW": [8.5, 9.1, 9.5], "RPBE": [3.3, 4.8, 5.9], "range": [6.5, 5.3, 4.5], "range_without_RPBE": [1.3, 1.0, 0.9]}}, "backward": {"rev-vdW-DF2_zero_point_change_to_the_top_eV": 0.0, "rev-vdW-DF2_prefactor_over_the_top_at_300_°C_per_s": "6.5e+12", "log10_rate_constant_per_s": {"rev-vdW-DF2": [8.8, 9.5, 10.0], "r²SCAN+rVV10": [8.5, 9.3, 9.8], "optB88-vdW": [9.8, 10.3, 10.7], "RPBE": [8.1, 8.9, 9.5], "range": [1.7, 1.4, 1.2], "range_without_RPBE": [1.3, 1.0, 0.9]}}}, "in_rev-vdW-DF2": {"apart": {"Ir(acac)(CO)*": "Ir to 3 Ir; C to 1 Ir", "Ir(acac)*": "Ir to 3 Ir; C to 1 Ir; O to 1 Ir", "CO*": "C to 1 Ir"}, "along_the_path": {"before": {"eV_against_the_top_on_the_structures_mesh": -0.3, "parting_Ir1–C16_Å": 2.01, "bonded": "Ir to 3 Ir; C to 1 Ir (×2)"}, "top": {"eV_against_the_top_on_the_structures_mesh": 0.0, "parting_Ir1–C16_Å": 2.63, "bonded": "Ir to 4 Ir; C to 1 Ir (×2)"}, "after": {"eV_against_the_top_on_the_structures_mesh": -0.22, "parting_Ir1–C16_Å": 3.44, "bonded": "Ir to 3 Ir; C to 1 Ir (×2)"}}, "at_the_top": {"bonds_to_the_slab_Å": {"Ir1–Ir(s)": [2.45, 2.52, 2.98, 2.98], "C8–Ir(s)": [2.27], "C16–Ir(s)": [1.85]}, "own_bonds_Å": {"C2–C6": 1.49, "Ir1–O7": 2.02, "C6–O7": 1.28, "C6–C8": 1.46, "C8–C10": 1.48, "C10–C11": 1.5, "Ir1–O15": 2.17, "C10–O15": 1.26, "C16–O17": 1.17}, "bader_charge_e": 0.04, "bader_charges_e": {"Ir1": 0.49, "C2": 0.01, "C6": 0.75, "O7": -1.03, "C8": -0.11, "C10": 0.83, "C11": 0.01, "O15": -1.06, "C16": 0.91, "O17": -1.09}, "work_function_eV": {"clean": 5.75, "with_it": 4.87}, "d_band_centre_of_the_bonded_atoms_when_clean_eV": -2.13, "largest_move_of_a_slab_atom_Å": 0.37, "wavenumbers_cm-1": "77i 55 56 68 82 97 109 123 142 149 165 169 227 239 269 294 322 382 450 452 493 496 571 607 669 828 889 946 976 985 988 999 1144 1207 1319 1336 1343 1387 1395 1414 1418 1442 1507 1942 2927 2929 2986 2998 3019 3051 3052", "structure_Å": "Ir1 0.00 0.00 1.99; C2 -2.86 2.80 3.48; H3 -3.16 3.71 2.94; H4 -3.68 2.07 3.46; H5 -2.66 3.08 4.53; C6 -1.61 2.23 2.90; O7 -1.50 0.96 2.94; C8 -0.55 3.12 2.43; H9 -0.76 4.16 2.70; C10 0.78 2.70 2.94; C11 1.70 3.76 3.47; H12 1.58 4.70 2.91; H13 1.45 3.94 4.52; H14 2.74 3.42 3.41; O15 1.12 1.50 3.10; C16 2.18 -1.45 2.21; O17 2.41 -1.61 3.34; Ir(s) -0.72 -1.48 0.08; Ir(s) -1.99 0.94 -0.01; Ir(s) 2.07 -1.38 0.36; Ir(s) 0.80 1.06 -0.06; Ir(s) -0.62 3.32 0.18"}}, "notes": ["Whatever has over nine atoms other than H is in a wider cell than the rest. Each energy is taken against its own cell's clean slab."], "run_times": ["a search for a fragment's poses with the learned potential PET-MAD (167 atoms): 1,872 s on 16 vCPUs (AMD EPYC).", "a search for a step's saddles with the learned potential PET-MAD (167 atoms): 2,676 s on 16 vCPUs (AMD EPYC).", "rev-vdW-DF2 search for a saddle and its ends in our DFT code, with the learned potential PET-MAD choosing the steps (167 atoms): 3,514 s on 16 vCPUs (AMD EPYC).", "rev-vdW-DF2 relaxation of a slab in our DFT code (150 atoms): 177 s on 16 vCPUs (AMD EPYC).", "a run of our DFT code that needed more memory, 2 runs (150 to 167 atoms): 260 to 314 s each on 16 vCPUs (AMD EPYC).", "rev-vdW-DF2 single point on a slab in our DFT code, with a search for lower electronic states, 2 runs (150 to 167 atoms): 962 to 1,047 s each on 32 vCPUs (AMD EPYC).", "r²SCAN+rVV10 single point on a slab in our DFT code, with a search for lower electronic states, 2 runs (150 to 167 atoms): 475 to 1,006 s each on 16 vCPUs (AMD EPYC).", "optB88-vdW single point on a slab in our DFT code, with a search for lower electronic states, 2 runs (150 to 167 atoms): 189 to 365 s each on 16 vCPUs (AMD EPYC).", "RPBE single point on a slab in our DFT code, with a search for lower electronic states, 2 runs (150 to 167 atoms): 123 to 221 s each on 16 vCPUs (AMD EPYC).", "rev-vdW-DF2 single point on a slab in our DFT code, with a search for lower electronic states (150 atoms): 111 s on 16 vCPUs (AMD EPYC).", "searches for saddles and their ends with a learned potential, and not DFT (167 atoms): 37 s on one shared H100.", "rev-vdW-DF2 force constants of an adsorbate by finite differences in our DFT code, 3 runs (167 atoms): 1,901 to 3,734 s each on 16 vCPUs (AMD EPYC)."]}